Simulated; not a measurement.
{"formula": "Ce2CuO2Se2", "space_group": "P4_2/nmc", "property": "band gap", "method": {"name": "HSE06, without phonons or spin–orbit coupling", "program": "dft", "known_error": "In our tests HSE06 left no gap in two magnets that are measured to have one of about 1 eV or more."}, "notes": ["The calculation keeps the crystal's symmetry, so it could miss a gap that needs orbitals or charges to order, or atoms to pair.", "The remaining notes are on the crystal's structure and ground state.", "r²SCAN leaves the 4f electron of trivalent Ce at the Fermi level, which can make an insulator a metal. A partly filled 4f shell has several states in r²SCAN, and a calculation can end in one that is up to 0.1 eV per atom above the lowest.", "r²SCAN can give a metal moments that are too large, or that the real one lacks, and can choose the wrong order."], "caution": "The crystal's structure or ground state is in some doubt; see the notes after the results.", "structure": {"origin_choice": 2, "cell": {"a": 3.93, "c": 16.699}, "sites": [["Ce", "4d", 0.25, 0.25, 0.0755], ["Cu", "2a", 0.75, 0.25, 0.75], ["O", "4c", 0.75, 0.25, 0.5018], ["Se", "4d", 0.25, 0.25, 0.3345]], "relaxed_in": "r²SCAN", "starting_structure": "a calculated one, made by putting other elements into a structure from the Materials Project or the Crystallography Open Database and relaxing it with the learned potential PET-OMat"}, "values": {"band_gap_eV": 0.0, "sizes_of_the_largest_moments_within_atomic_spheres_μB": {"Ce": 0.67, "Cu": 0.1}}, "ground_state": {"method": "r²SCAN", "program": "dft", "energy_above_hull_meV_per_atom": 0, "band_gap_eV": 0.0, "magnetic_order": "ferromagnetic", "kind_of_order_is_decided_in_this_method": false}, "notes_on_the_results": {"notes": ["It isn't counted as a half-metal in HSE06: the minority spin has a gap of 2.28 eV, but the Fermi level lies at or beyond its lower edge.", "The remaining notes are on the crystal's structure and ground state.", "The magnetic order is undecided, since an order that lay near or below parallel spins in rougher runs has no final run on this structure.", "A distortion to a lower symmetry shifts atoms by up to 0.01 Å, which is averaged out in the structure that is given."]}, "run_times": {"this_property": ["HSE06 single point with band energies, 2 runs (14 atoms, 70 k-points, bands at 13 k-points, spin-polarised): 26 to 44 min each on 16 vCPUs.", "PBEsol+U single point, 2 runs (14 atoms, 12 k-points, spin-polarised): 25 s to 2.5 min each on 4 vCPUs.", "PBEsol+U search for the lowest filling of the orbitals (14 atoms, 12 k-points, spin-polarised, light settings): 9.6 min on 4 vCPUs (Intel Xeon Platinum 8488C).", "Together these used 20 vCPU-hours."]}}